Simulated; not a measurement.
{"formula": "ScCo5", "space_group": "P6/mmm", "property": "relaxed structure and formation energy", "method": {"name": "r²SCAN", "program": "dft", "known_error": "On magnetic metals in our tests, it missed measured formation enthalpies by 0.08 eV per atom and volumes by 2% on average. Its competing phases and elements may have used any of our builds. Put on one zero, their energies agreed within 0.13 meV per atom in nine of ten, but about one magnetic run in fifty ended in another state."}, "notes": ["A learned potential took the relaxation's first steps, and DFT finished it. No distortion of lower symmetry was looked for, except any that an order of spins or orbitals brings, so the crystal may be unstable against one.", "The hull is built from a list of measured and predicted phases of these elements, in the same method. Most of those were relaxed by a learned potential and then loosely by DFT, which in a few left the potential's cell as it was.", "In our tests the cohesive energies of 22 transition metals missed by 0.4 eV per atom on average, and a compound carries its elements' errors in proportion.", "The states at the Fermi level are averaged over about 0.1 eV.", "A label such as Co1 counts that element's sites, in the structure's order.", "The formation energy is relative to hcp Sc (ferromagnetic in r²SCAN, unlike the real metal; the moments lower that metal by about 40 meV per Sc atom) and ferromagnetic fcc Co (lower in r²SCAN than its usual form).", "Our list of phases has no other structure of this formula, so none was compared.", "r²SCAN puts the magnetic metals Cr, Fe and Co too low in energy beside many of their compounds, so one that has been made can seem unstable, most of all where that element is among its competing phases. In our tests, the formation energies of CoSb, Co₂P, Zr₂Co, HfCo₂, FeGe, FeSi and Cr₃Si lay about 0.1 to 0.2 eV per atom above measured ones, but those of Pt's alloys with Cr or Fe (CrPt₃, FePt, FePt₃ and Fe₃Pt) lay about as far below.", "r²SCAN can give a metal moments that are too large, or that the real one lacks, and can choose the wrong order."], "caution": "Some of these results are doubtful; see the notes after them.", "structure": {"cell": {"a": 4.77, "c": 3.952}, "sites": [["Sc", "1a", 0, 0, 0], ["Co", "2c", "1/3", "2/3", 0], ["Co", "3g", 0.5, 0, 0.5]], "relaxed_in": "r²SCAN", "before_relaxation": {"source": "a calculated one from the Alexandria database", "space_group": "P6/mmm", "cell": {"a": 4.776, "c": 3.961}, "sites": [["Sc", "1a", 0, 0, 0], ["Co", "2c", "1/3", "2/3", 0], ["Co", "3g", 0.5, 0, 0.5]]}}, "values": {"formation_energy_eV_per_atom": -0.096, "energy_above_hull_meV_per_atom": 41, "cohesive_energy_eV_per_atom": 4.71, "band_gap_eV": 0.0, "states_at_fermi_level_per_eV_per_atom": 0.78, "unenhanced_sommerfeld_coefficient_mJ_per_K2_per_mol_of_atoms": 1.84, "density_g_per_cm3": 7.24, "volume_Å3_per_atom": 12.98, "magnetic_order": "ferromagnetic", "kind_of_order_is_decided_in_this_method": true, "net_moment_μB_per_formula_unit": 7.85, "dimensions_of_bonding": 3, "is_polar": false, "nearest_neighbours_Å": {"Co–Co": 2.38, "Sc–Co": 2.75}, "neighbours": {"Sc": "18 Co (6 at 2.75 and 12 at 3.10 Å)", "Co1": "9 Co (6 at 2.41 and 3 at 2.75 Å) and 3 Sc at 2.75 Å", "Co2": "8 Co (4 at 2.38 and 4 at 2.41 Å) and 4 Sc at 3.10 Å [distorted icosahedron]"}, "shortest_distances_of_other_pairs_Å": {"Sc–Sc": 3.95}, "lowest_mixture_of_other_formulas": [{"formula": "ScCo2", "space_group": "Fd-3m", "share_of_atoms": 0.5, "formation_energy_eV_per_atom": -0.275, "structure_is_from": "the Materials Project"}, {"formula": "Co", "share_of_atoms": 0.5}], "energy_above_that_mixture_meV_per_atom": 41}, "notes_on_the_results": {"notes": ["The relaxed crystal is itself among the listed phases, one built by analogy with a form of ScNi₅.", "In its magnetic order, a distortion strains the crystal by up to 1.2% and shifts atoms by up to 0.04 Å, which is averaged out in the structure that is given.", "The search for the ground state has two passes, and its times and messages cover both. That descent is used where it ends clearly lower. The competing phases had no such descent, so a magnetic one may have a lower state too, which would raise the crystal against it.", "The filling of the orbitals can lower the symmetry, and so split sites and k-points that would be equivalent. The space group, polarity and names of k-points here are those of the structure with any slight distortion averaged out. To within 0.01 Å, the relaxed atoms themselves have the space group Cmmm."]}, "run_times": {"relaxation_and_ground_state": ["The learned potential PET-OMat, first guess at the structure, which DFT may not use (6 atoms): 8 s on 4 vCPUs (AMD EPYC).", "r²SCAN single point, 7 runs (6 atoms, spin-polarised): from 13 s (150 k-points) to 1.9 min (576 k-points, light settings) on 4 vCPUs (Intel Xeon), summing to 5.3 min.", "r²SCAN relaxation, 2 runs (6 atoms, 640 k-points, spin-polarised): 32 s (2 steps) and 43 s (5 steps) on 16 vCPUs (Intel Xeon).", "r²SCAN relaxation (6 atoms, 640 k-points, spin-polarised, 5 steps): 93 s on 4 vCPUs (Intel Xeon).", "r²SCAN single point, 6 runs (light settings): from 6 s (6 atoms, 576 k-points) to 28 s (12 atoms, 320 k-points, spin-polarised) on 4 vCPUs (Intel Xeon), summing to 1.9 min.", "r²SCAN single point, 4 runs (12 atoms, spin-polarised): from 14 s (288 k-points, light settings) to 39 s (576 k-points) on 16 vCPUs (Intel Xeon), summing to 93 s.", "r²SCAN relaxation, 2 runs (spin-polarised): 17 s (6 atoms, 640 k-points, 6 steps) and 36 s (12 atoms, 252 k-points, 7 steps) on 16 vCPUs (Intel Xeon).", "r²SCAN search for the lowest filling of the orbitals, 2 runs (6 atoms, spin-polarised): 13 s (420 k-points, light settings) and 43 s (150 k-points) on 4 vCPUs (Intel Xeon).", "r²SCAN relaxation, 6 runs (spin-polarised): from 36 s (6 atoms, 504 k-points, 8 steps) to 4.3 min (12 atoms, 256 k-points, 9 steps) on 4 vCPUs (Intel Xeon), summing to 15 min.", "r²SCAN single point, 22 runs: from 9 s (6 atoms, 512 k-points, spin-polarised, light settings) to 86 s (12 atoms, 576 k-points, spin-polarised) on 4 vCPUs (Intel Xeon), summing to 16 min.", "r²SCAN single point with band energies (6 atoms, 1,152 k-points, bands at 419 k-points, spin-polarised): 72 s on 4 vCPUs (Intel Xeon).", "Together these used 3.7 vCPU-hours."]}}